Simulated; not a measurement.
{"formula": "Co4Ni2Rh3", "space_group": "C2/m", "property": "plasma frequency and Fermi velocity", "method": {"name": "r²SCAN", "program": "The DFT code and BoltzTraP2 26.3.1", "known_error": "In our tests on 28 metals, its plasma frequencies missed the measured ones by 13% in the median and were mostly too high, most of all in the magnets Fe and FeSn, at 1.7 and 2.6 times the measured."}, "notes": ["BoltzTraP2 interpolated the bands from 12476 irreducible k-points. The sums over the Fermi surface are at 300 K, without spin–orbit coupling. The plasma frequency is Drude's, unscreened. All electrons are taken to have one mean free path λ, which isn't calculated. Correlations that make electrons heavier are left out.", "These are the figures of the magnetic order that is given, and can change much with that order.", "The remaining notes are on the crystal's structure and ground state.", "r²SCAN puts the magnetic metals Cr, Fe and Co too low in energy beside many of their compounds, so one that has been made can seem unstable, most of all where that element is among its competing phases.", "r²SCAN can give a metal moments that are too large, or that the real one lacks, and can choose the wrong order."], "caution": "The crystal's structure or ground state is in some doubt; see the notes after the results.", "values": {"plasma_frequency_eV": 4.98, "rms_fermi_velocity_1e5_m_per_s": 3.46, "resistivity_times_mean_free_path_1e-16_ohm_m2": 8.58, "lowest_plasma_frequency_eV": 4.59, "highest_plasma_frequency_eV": 5.18, "resistivity_times_mean_free_path_along_best_axis_1e-16_ohm_m2": 7.4, "resistivity_times_mean_free_path_along_worst_axis_1e-16_ohm_m2": 9.61, "spin_polarisation_of_current_percent": 39}, "structure": {"cell": {"a": 10.545, "b": 3.673, "c": 5.85, "beta": 107.99}, "sites": [["Co", "4i", 0.1142, 0, 0.6648], ["Co", "4i", 0.3233, 0, 0.9933], ["Ni", "4i", 0.2264, 0, 0.3326], ["Rh", "2a", 0, 0, 0], ["Rh", "4i", 0.4425, 0, 0.6658]], "relaxed_in": "r²SCAN", "starting_structure": "a calculated one from the Alexandria database"}, "ground_state": {"method": "r²SCAN", "program": "dft", "energy_above_hull_meV_per_atom": 54, "magnetic_order": "ferromagnetic"}, "notes_on_the_results": {"notes": ["The plasma frequency is 5.18 eV at 7° from a, 5.15 along b and 4.59 at 7° from the normal to the ab plane, with a root mean square of 4.98.", "The resistivity times λ is 7.40 × 10⁻¹⁶ Ω m² along b, 9.07 at 8° from c and 9.61 at 8° from the normal to the bc plane, with a harmonic mean of 8.58.", "The mean plasma frequency is 4.15 eV for the majority spin and 2.76 eV for the minority spin, which add in squares. In these sums the two spins have 0.22 and 0.73 states per eV and atom, with root-mean-square velocities of 6.02 and 2.19 × 10⁵ m/s. With one relaxation time, the current's spin polarisation is 39%, in favour of the majority spin.", "The remaining notes are on the crystal's structure and ground state.", "The ground state leaves out spin–orbit coupling, which is strong on Rh, and can change or remove the moments, and with them the order and any gap."]}, "run_times": {"this_property": ["r²SCAN single point with band energies, 52 runs (9 atoms, 784 k-points, spin-polarised): from 28 s (bands at 416 k-points) to 54 s (bands at 411 k-points) on 16 vCPUs, summing to 34 min.", "BoltzTraP2, band interpolation and Boltzmann transport, 3 runs (9 atoms): from 17 s (17 bands, 221 irreducible k-points) to 31 s (18 bands, 1,513 irreducible k-points) on 4 vCPUs (AMD EPYC), summing to 71 s.", "BoltzTraP2, band interpolation and Boltzmann transport, 2 runs (9 atoms, 18 bands): 71 s (4,521 irreducible k-points) and 8.2 min (12,476 irreducible k-points) on 32 vCPUs.", "Together these used 14 vCPU-hours."]}}